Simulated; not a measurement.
{"formula": "C4H10Cl2N6O4Zn", "space_group": "P2_1/c", "property": "refractive index and optical absorption", "method": {"name": "r²SCAN+rVV10 by independent particles, moved to HSE06's gap, without excitons, local fields, phonons or spin–orbit coupling", "program": "dft", "known_error": "In our tests on three crystals of molecules or rare-gas atoms the refractive index was 6 to 9% too high, partly because their relaxed cells are denser than the measured ones."}, "notes": ["Local fields, which are strong in a molecule or a molecular ion, would lower the index most along its bonds, and can halve the birefringence, though they hardly changed a carbonate's.", "The onsets rest on HSE06's gap, which is too narrow in such crystals, and leave out excitons, which lower a real edge and so take back much of that error, or reverse it. In our two tests, that gap lay 0.3 and 0.4 eV above the measured edge of absorption.", "Coordinates of k are in the reciprocal axes of the conventional cell.", "The remaining notes are on the crystal's structure and ground state.", "In a crystal of molecules, the gap in r²SCAN+rVV10 was typically 35 to 45% narrower than by G₀W₀ in our tests."], "structure": {"cell": {"a": 8.063, "b": 7.267, "c": 11.399, "beta": 126.57}, "sites": [["Zn", "2a", 0, 0, 0], ["C", "4e", 0.1585, 0.1624, 0.4498], ["C", "4e", 0.2334, 0.0482, 0.874], ["O", "4e", 0.0798, 0.2333, 0.5063], ["O", "4e", 0.1474, 0.5611, 0.4066], ["N", "4e", 0.1726, 0.5186, 0.9438], ["N", "4e", 0.2384, 0.2368, 0.8916], ["N", "4e", 0.3276, 0.5104, 0.3169], ["H", "4e", 0.102, 0.6002, 0.9743], ["H", "4e", 0.2295, 0.5746, 0.893], ["H", "4e", 0.2914, 0.1859, 0.3451], ["H", "4e", 0.3269, 0.6473, 0.2978], ["H", "4e", 0.4072, 0.0727, 0.7953], ["Cl", "4e", 0.3337, 0.556, 0.7445]], "relaxed_in": "r²SCAN+rVV10", "starting_structure": "a measured one from the Crystallography Open Database"}, "values": {"refractive_index_at_long_wavelengths": 1.68, "electronic_permittivity": 2.81, "refractive_index_at_589_nm": 1.7, "refractive_index_at_589_nm_by_polarisation": {"at 62° from c": 1.54, "along b": 1.77, "at 26° from a": 1.78}, "birefringence_at_long_wavelengths": 0.234, "birefringence_at_589_nm": 0.246, "abbe_number": 45, "onset_of_direct_absorption_at_1_per_μm_eV": 6.27, "onset_above_band_gap_eV": 0.15, "onset_of_direct_absorption_at_10_per_μm_eV": 6.52, "direct_absorption_at_589_nm_per_μm": 0, "efficiency_of_an_ideal_solar_cell_0.5_μm_thick_by_direct_absorption_percent": 0.0}, "ground_state": {"method": "r²SCAN+rVV10", "program": "dft", "energy_above_hull_meV_per_atom": 22, "magnetic_order": "none"}, "notes_on_the_results": {"notes": ["Every transition is moved up by 1.08 eV, which makes the least direct gap 6.27 eV, as in HSE06. The band gap in HSE06 is 6.12 eV, and without phonons nothing is absorbed between the two.", "The transition across r²SCAN+rVV10's least direct gap, at a point near k = (0.45, 0.33, −0.8), is weak: its Kane energy 2|p|²/m is 0.13 eV, as a mean over polarisations. The first transition at that point whose mean Kane energy is 1 eV or more lies 0.48 eV higher.", "Some polarisation reaches 1 per μm at 6.27 eV, and at 6.56 eV all of them do, a spread of 0.29 eV. The first polarisation lies along b and the last at 62° from c, 90° apart.", "Up to 13 eV, the mean ε₂, smoothed by 0.1 eV, has peaks of 4.2 at 6.9 eV, 2.6 at 10.4 eV, 2.7 at 11.3 eV and 2.6 at 11.9 eV."]}, "run_times": {"this_property": ["HSE06 single point with band energies (54 atoms, 12 k-points, bands at 8 k-points): 27 s on 16 vCPUs (AMD EPYC).", "r²SCAN+rVV10 single point with independent-particle optics (54 atoms, 36 k-points, 18-point k-mesh for the optics, 236 bands, k·p interpolation between the k-points): 22 s on 16 vCPUs (AMD EPYC).", "r²SCAN+rVV10 single point with independent-particle optics (54 atoms, 36 k-points, 1 k-point for the optics, 88 empty bands): 44 s on 16 vCPUs (Intel Xeon).", "Together these used 25 vCPU-minutes."]}}